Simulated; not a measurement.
{"formula": "Ag2Ta4O11", "space_group": "R-3c", "property": "band gap under pressure", "method": {"name": "r²SCAN, from cells of slightly less and more volume with the shape and atoms relaxed, at 0 K", "program": "dft", "known_error": "In our tests of r²SCAN on nine mostly stiff crystals without moments, the gap's dE/d ln V was on average 1.0 eV from the measured one and its dE/dP 7 meV per GPa, though a soft crystal's error per GPa can be many times that."}, "notes": ["The slopes leave out spin–orbit coupling, which can change them.", "The remaining notes are on the crystal's structure and ground state.", "r²SCAN puts Cu's and Ag's filled d levels too high, so such a compound's gap is typically 0.8 to 1.5 eV too narrow, and can close."], "caution": "Some of these results are doubtful; see the notes after them.", "structure": {"cell": {"a": 6.213, "c": 36.957}, "sites": [["Ag", "12c", 0, 0, 0.1707], ["Ta", "6b", 0, 0, 0], ["Ta", "18e", 0.3635, 0, 0.25], ["O", "12c", 0, 0, 0.0932], ["O", "18e", 0.752, 0, 0.25], ["O", "36f", 0.0347, 0.2768, 0.531]], "relaxed_in": "r²SCAN", "starting_structure": "a calculated one from the Materials Project"}, "values": {"gap_slope_with_pressure_meV_per_GPa": null, "gap_slope_with_log_volume_eV": null, "least_direct_gap_slope_with_log_volume_eV": null, "hydrostatic_bulk_modulus_GPa": 187}, "ground_state": {"method": "r²SCAN", "program": "dft", "energy_above_hull_meV_per_atom": 0, "band_gap_eV": 2.89, "band_gap_with_spin_orbit_eV": 2.85, "magnetic_order": "none"}, "notes_on_the_results": {"notes": ["With 2% less and more volume (steps of 0.02 in ln V), and the shape and atoms relaxed, the pressure changes by +3.90 and −3.58 GPa, which is a bulk modulus of 187 GPa. Each 1% of volume changes a by 0.33% and c by 0.33%.", "The r²SCAN gap changes by −2 meV when squeezed and by −6 meV when stretched. Those make no single slope. The squeezed side alone gives a dE/d ln V of 0.10 eV and the stretched side −0.32, and neither counts as a result.", "The least direct gap changes by −4 meV when squeezed and by −4 meV when stretched. Those make no single slope. The squeezed side alone gives a dE/d ln V of 0.20 eV and the stretched side −0.22, and neither counts as a result."]}, "run_times": {"this_property": ["r²SCAN relaxation in a fixed cell, 7 runs (34 atoms, 100 k-points): from 15 s (2 steps) to 30 s (5 steps) on 16 vCPUs (AMD EPYC), summing to 2.4 min.", "r²SCAN single point with band energies, 3 runs (34 atoms, 32 k-points): from 9 s (bands at 18 k-points) to 10 s (bands at 28 k-points) on 16 vCPUs (AMD EPYC), summing to 28 s.", "Together these used 46 vCPU-minutes."]}}